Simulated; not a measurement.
{"formula": "Na3Ca3AlP4", "space_group": "P6_3mc", "property": "surface energy and band edges", "of": {"face": "(2 1 -3 0)", "termination": "Na (out of NaCa), with Ca at 0.26 Å, Na (out of NaAlP) at 0.41 Å, P at 0.68 Å, P at 1.25 Å, Ca at 1.68 Å, Na at 1.78 Å, P at 1.95 Å, AlP (out of NaAlP) at 2.37 Å, Ca (out of NaCa) at 2.79 Å and NaCa at 2.97 Å beneath it as cut"}, "method": {"name": "r²SCAN on a slab, with HSE06 for the band edges that are marked so", "program": "dft", "known_error": "In our tests on ten faces, ionisation energies were on average 0.4 eV off in HSE06 and 0.8 in r²SCAN, and up to 1.1 and 1.7 too low (MgO), and seven faces' affinities 0.3 and 0.4 eV off on average, and up to 0.9 and 1.2; the surface energy is untested."}, "notes": ["The band edges are the crystal's own, and leave out the face's states in the gap.", "The cut isn't flat, but goes round some atoms.", "The slab is bare and stoichiometric. A learned potential (PET-OMat) chose its cut and starting positions, from which r²SCAN relaxed it, with its middle held. A reconstruction may have been missed.", "The remaining notes are on the crystal's structure and ground state.", "The gap in r²SCAN is typically 20 to 30% too narrow, by our tests."], "caution": "Some of these results are doubtful; see the notes after them.", "values": {"surface_energy_J_per_m2": 0.62, "ionisation_energy_eV": 2.62, "electron_affinity_eV": 1.07, "ionisation_energy_hse06_eV": 2.83, "electron_affinity_hse06_eV": 0.92, "gap_at_face_eV": 1.3, "empty_surface_states_below_conduction_bottom_eV": 0.25, "tensile_surface_stress_averaged_over_directions_N_per_m": 0.0, "outer_atoms_move_out_from_slab_middle_A": {"Na": -0.11}}, "structure": {"cell": {"a": 9.158, "c": 7.025}, "sites": [["Na", "6c", 0.1357, 0.8643, 0], ["Ca", "6c", 0.474, 0.526, 0.3301], ["Al", "2b", "1/3", "2/3", 0.7096], ["P", "2b", "1/3", "2/3", 0.0546], ["P", "6c", 0.1919, 0.8081, 0.603]], "relaxed_in": "r²SCAN", "starting_structure": "a measured one from the Crystallography Open Database", "slab": {"atoms": 132, "thickness_A": 18.0, "surface_cell": {"a": 7.02, "b": 24.23, "gamma": 90.0}}}, "ground_state": {"method": "r²SCAN", "program": "dft", "energy_above_hull_meV_per_atom": 0, "magnetic_order": "none"}, "notes_on_the_results": {"notes": ["The lowest of the face's empty states lies only 1.32 eV under the vacuum level, and so may reach well outside the face.", "The cut breaks 7.1 Ca–P (3.17 Å) and 7.1 Na–P (2.81 Å) bonds per nm², besides 3.5 Ca–P (3.44 Å) contacts, for the two new faces together."]}, "run_times": {"this_property": ["The learned potential PET-OMat, first guess at the structure, which DFT may not use (22 atoms): 8 s on 4 vCPUs (Intel Xeon).", "The learned potential PET-OMat, screening and relaxations of candidate slabs, 3 runs (at most 128 atoms): from 2.0 min (1 face) to 6.2 min (12 faces) on 16 vCPUs (AMD EPYC), summing to 11 min.", "r²SCAN relaxation in a fixed cell, 6 runs (cell with vacuum): from 29 s (66 atoms, 6 k-points, 4 steps) to 79 s (110 atoms, 6 k-points, 4 steps) on 16 vCPUs (AMD EPYC), summing to 5.3 min.", "r²SCAN single point, 7 runs (cell with vacuum): from 16 s (44 atoms, 9 k-points) to 69 s (132 atoms, 3 k-points) on 16 vCPUs (AMD EPYC), summing to 4.4 min.", "r²SCAN single point, 5 runs: from 21 s (22 atoms, 36 k-points) to 46 s (44 atoms, 4 k-points, cell with vacuum) on 4 vCPUs, summing to 2.8 min.", "r²SCAN single point with band energies, 3 runs (cell with vacuum): from 64 s (66 atoms, 9 k-points, bands at 14 k-points) to 3.3 min (110 atoms, 6 k-points, bands at 14 k-points) on 16 vCPUs (AMD EPYC), summing to 7.7 min.", "r²SCAN single point with band energies, 2 runs (22 atoms, bands at 1 k-point): 18 s (3×3×3 k-mesh) and 21 s (36 k-points) on 4 vCPUs (AMD EPYC).", "HSE06 single point, 4 runs: from 30 s (22 atoms, 36 k-points) to 3.5 min (88 atoms, 2 k-points, cell with vacuum) on 16 vCPUs (AMD EPYC), summing to 6.3 min.", "Together these used 9.4 vCPU-hours.", "These runs were for 3 cuts of its faces together."]}}